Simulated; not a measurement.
{"formula": "LaScAg2Sn2", "space_group": "P3m1", "property": "optical response and colour of a metal", "method": {"name": "r²SCAN", "program": "dft", "known_error": "In our tests on 21 metals, its reflectance near 633 nm missed the measured one by 4 percentage points in the median, but by 19 to 28 in copper, TiN and AuAl₂, and in an earlier test by 38 in VN."}, "notes": ["The spectrum is that of independent particles, without local fields or spin–orbit coupling. The free electrons' damping isn't calculated, but taken as 0.1 eV. The transitions between bands are smeared by 0.1 eV, and their lifetimes, which would smooth peaks and dips, are left out.", "A reflectance is a flat surface's at normal incidence, and the colour is that of its mirror reflection in daylight. They and ε are means over polarisations. The film is free-standing and has that mean ε, and the sunlight is AM1.5G. The sphere is far smaller than the wavelength, and a value for a range is a mean over photon energy.", "r²SCAN puts the filled d bands of Ag too high, so any transitions from them begin too low, in a true metal by some tenths of an eV. r²SCAN misplaces the f levels of La, so the transitions from or to them are unreliable.", "The lowest plasmon is taken as the first energy at which ε₁ rises through zero with an ε₂ under 2, or under 5 if that zero is sharp. The strongest peak of energy loss can lie far higher. Over 8 eV ε₁ often grazes zero, so the plasmon can be many eV wide, and another zero could have counted. Its energy hasn't been tested against measurement."], "values": {"unscreened_plasma_energy_of_free_electrons_eV": 1.81, "least_unscreened_plasma_energy_over_polarisations_eV": 1.19, "polarisation_of_plasmon_and_onset": "across c", "lowest_plasmon_eV": 12.29, "interband_onset_eV": null, "reflectance_percent": {"450 nm": 46, "550 nm": 51, "633 nm": 52, "650 nm": 53}, "permittivity_at_633_nm": {"ε1": 2.2, "ε2": 21}, "interband_ε2": {"0.5 eV": 16, "0.75 eV": 18, "1 eV": 19, "1.25 eV": 31, "1.5 eV": 29, "2 eV": 20, "3 eV": 13, "5 eV": 10}, "colour_CIELAB": {"L*": 76, "a*": 0, "b*": 5, "C*": 5}, "sunlight_absorbed_by_an_opaque_piece_percent": 48, "daylight_through_a_10_nm_film_percent": 26, "width_of_hyperbolic_range_eV": 0.0, "absorption_of_a_small_sphere_in_water_um2_per_um3": {"400 to 700 nm": 16, "700 to 1350 nm": 3.8}, "mean_interband_ε2_from_800_to_2500_nm": 24}, "structure": {"cell": {"a": 4.686, "c": 7.623}, "sites": [["La", "1a", 0, 0, 0], ["Sc", "1a", 0, 0, 0.4952], ["Ag", "1b", "1/3", "2/3", 0.3303], ["Ag", "1c", "2/3", "1/3", 0.7398], ["Sn", "1b", "1/3", "2/3", 0.706], ["Sn", "1c", "2/3", "1/3", 0.2406]], "relaxed_in": "r²SCAN", "starting_structure": "a calculated one from the Open Quantum Materials Database"}, "ground_state": {"method": "r²SCAN", "program": "dft", "energy_above_hull_meV_per_atom": 6, "magnetic_order": "none"}, "notes_on_the_results": {"notes": ["The free electrons' plasma energy is 1.81 eV (2.1 across c and 1.2 along c). The plasmon is given for light polarised across c, where the crystal conducts best. That polarisation's ε₁ first rises through zero at 0.35 eV, but with an ε₂ of 20 that is too damped to count as a plasmon. The lowest zero that is sharp, or has little loss, is the plasmon at 12.29 eV.", "Up to 8 eV, the mean ε₂ of the transitions between bands has a local peak of 32 at 1.4 eV. For light polarised across c, the ε₂ of the transitions between bands is already over 1 at 0.3 eV, the lowest energy that is looked at, so no onset is given. A clear window, in which it stays under 1 just above the plasmon, is looked for only where the plasmon lies under 5 eV.", "At 633 nm, by axis, ε is 4.6 + 18i across c and −2.7 + 26i along c. Depending on the polarisation, it reflects 49% across c and 60% along c, a contrast of 11 points.", "The absorption of a small sphere of it in water has no strong, clear peak between 0.5 and 5 eV, but rises to 53 μm² per μm³ by 5 eV. The sphere's plasmon needs ε₁ near −3.5 and a small ε₂.", "From 1.90 eV to 2.85 eV, ε₁ is negative for one polarisation and positive for another, and that is the widest of several such stretches. But to count as hyperbolic it has to be larger in size than ε₂ in both, and no such range is 0.05 eV wide. Within that stretch it comes nearest at 2.16 eV, where ε is 5.2 + 18i across c and −5.1 + 17i along c."]}, "run_times": {"this_property": ["r²SCAN single point with independent-particle optics (6 atoms, 450 k-points, 103 bands, k·p interpolation between the k-points): 79 s on 4 vCPUs (AMD EPYC)."]}}